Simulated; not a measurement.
{"step": "Ni(CH2CHCH2)(Cp)* → Ni(CH2CCH2)(Cp)* + H*", "covered_by": "Cl*, 9 in the cell, or 7.8 a nm²", "abbreviations": {"Cp": "cyclopentadienyl, C5H5"}, "face": "NiSi₂(111)", "about": "Part of a network of reactions for the thermal atomic layer deposition of NiSi2 on itself. The slab was cut from the crystal at rev-vdW-DF2's lattice (a = 5.437 Å), and is 10.9 Å thick, with its lowest 50% of atoms held and Si outermost. In rev-vdW-DF2 it had the lowest surface energy of 18 endings of 9 low-index faces that aren't polar, each in its smallest cell, at chemical potentials midway between those of the film's equilibria with its two neighbouring solids. In rev-vdW-DF2's tests of this slab with Cl, CO and an adatom, a finer k-mesh than the energies' moved an energy of adsorption by up to 0.02 eV (2.5%), a wider cell (where the site was the same) by 0.009 eV (1.1%), and more held layers by 0.01 eV (1.2%), where the percentages are of those energies' mean size.", "method": "Plane-wave PAW DFT in our DFT code. rev-vdW-DF2 made the structures and vibrations, from starts that learned potentials proposed, and r²SCAN+rVV10, optB88-vdW and RPBE are single points on those structures. optB88-vdW is close kin to rev-vdW-DF2, so their agreement shows little. RPBE has no dispersion, so it binds large fragments too weakly, to the slab and to each other. A star marks what is adsorbed. Energies are electronic, with no zero-point energy unless they say so. PET-MAD ran with D3 dispersion. The slab is Ni36Si72, with its lowest 54 atoms held, in a cell of 1.15 nm² by 32.5 Å, with a dipole correction. Its k-mesh is 2×2 shifted for structures and 3×3 shifted for energies, which are extrapolated from a Gaussian smearing of 0.2 eV. Each energy had a search for lower electronic states. rev-vdW-DF2's also tested for a magnet, and the other methods have spin only where it found one. In a bond or a structure the slab's atoms are marked (s) and the layer's (l), and z is from the slab's highest atom under the layer alone. Atoms count as bonded within 1.22 times the sum of their covalent radii plus 0.1 Å, and hollows of different stacking aren't told apart. Wavenumbers are with the slab held still, so by the reduced mass the stretch of a bond to one of its atoms is too low, by up to about half where that atom is much the lighter. The layer is held still too, so the stretch of a heavy atom's bond to one of its light atoms can be several times too low. The layer's copies are spectators, and whatever the equation names is added to them. Every structure has that same count, which stay whole on the slab but are arranged anew, and its energy is taken against the layer alone, as its own search arranged it, which needn't be the lowest way. What is added can squeeze the spectators into the rest of a small cell, which can cost more than on a wide face at this coverage. Only a metal atom that is added, bare or in a complex, may bond to spectators, and not if one of its ligands is their like. Any other bond to one counts as another species, and so as another step. Whether such a layer would form, or last at a process's temperature, isn't tested here. Each reactant and product is at its lowest found, in a cell of its own with the whole layer. But Ni(CH2CHCH2)(Cp)* was sought by landing the free molecule, so a lower form may lie behind a barrier. A path may pass through such a form, and the values still count from the given one.", "the_layer_alone_in_rev-vdW-DF2": {"copies_by_their_bonds": {"Cl to 1 Si": 9}}, "search": "The learned potential PET-MAD began 18 scans and 40 guesses with the bonds half made, tried tops in 96 further arrangements of the spectators, and refined the lowest. DFT tried 4 of its lowest paths, and a lower one may exist. Moves between sites, of the spectators too, are taken to be faster than the step.", "known_errors": ["Against 15 barriers of small molecules on Ru, Rh, Ir and NiAl, derived from measurements (three are those of functionals that match molecular beams, one of them RPBE), the mean absolute error was 0.41 eV (46% of the mean size) in rev-vdW-DF2, 0.50 (55%) in r²SCAN+rVV10, 0.35 (39%) in optB88-vdW and 0.16 (18%) in RPBE. On average rev-vdW-DF2 put the 7 from the gas 0.56 eV (77%) too low, the 5 splittings on the surface 0.29 eV (31%) too low and the 3 recombinations 0.28 eV (22%) too high. In rev-vdW-DF2, 29 differences between them of over 0.2 eV (0.87 on average) were 58% off, and 86% had the right sign. So rev-vdW-DF2 missed our pass mark (0.2 eV and 25%, with differences under 50% off and 85% right in sign). RPBE met it. Trends between faces are barely tested. No measured case had a halogen, a precursor or a large ligand, or was on Mo or a silicide.", "In all 26 whole reactions that were checked against tabulated enthalpies (of metal halides, carbonyls and RuO₄), all four methods put the way from the gaseous precursor to the film too far uphill, by a mean 1.6 to 1.9 eV a molecule (47% to 57% of the mean size). Their spread doesn't show this error, and how it's shared among the steps is unknown.", "That check is of clean faces. Among spectators only two values were checked, water's binding among O on Ru and CO's barrier to burning among O on Rh (with 0.44 of a layer, against the measured 0.5), and the mean absolute error was 0.18 eV (20% of the mean size) in rev-vdW-DF2, 0.33 (37%) in r²SCAN+rVV10, 0.18 (21%) in optB88-vdW and 0.27 (30%) in RPBE. These are too few for a pass.", "A lower arrangement may exist. A fragment that is no step's reactant has seldom had such a start.", "Of 161 random states and tops on covered faces, a search twice as long from another seed found one lower by over 0.1 eV for 29 (18%), by 1.12 eV at most, and only a higher one for 25. It found one for 1 of the 2 that had none.", "In 14 random cases with no spin in the narrower cells, VASP's r²SCAN+rVV10 gave the saddles' heights over their two ends within 0.008 eV of this program's on average (1.0% of their mean size), and 0.04 eV at worst."], "outcome": "The top is a saddle that was converged on DFT's forces, with a negative curvature along its mode. DFT relaxations from its two sides gave the structures before and after it. Those could stop at 0.05 eV/Å, so either may be a shelf and no true minimum.", "top_above_the_reactants_eV": {"covered": {"rev-vdW-DF2": 3.02, "r²SCAN+rVV10": 3.06, "optB88-vdW": 3.09, "RPBE": 4.29, "range": "1.27 eV, 38% of their mean size (0.07 eV without RPBE)"}}, "top_above_the_free_molecule_eV": {"covered": {"rev-vdW-DF2": 2.35, "r²SCAN+rVV10": 2.33, "optB88-vdW": 2.25, "RPBE": 4.27, "range": "2.02 eV, 72% of their mean size (0.10 eV without RPBE)", "signs": "agree"}}, "rates": {"about": "By transition-state theory, at kT/h over the highest in free energy of the top and the two sides, with no tunnelling, diffusion or count of equivalent paths. Where two fragments meet, a constant is per site, and is to be multiplied by both coverages. The adsorbate's atoms vibrate harmonically on a rigid slab, with imaginary modes and those under 50 cm⁻¹ raised to that, which understates the entropy of what is loosely bound. They leave out the layer's own vibrations and the entropy of its arrangements. The products apart have no energy here, so no rise to them is counted.", "°C": [200, 300, 400], "forward": {"rev-vdW-DF2_zero_point_change_to_the_top_eV": -0.21, "rev-vdW-DF2_prefactor_over_the_top_at_300_°C_per_s": "4.0e+11", "log10_rate_constant_per_s": {"rev-vdW-DF2": [-18.4, -13.1, -9.4], "r²SCAN+rVV10": [-18.8, -13.5, -9.7], "optB88-vdW": [-19.2, -13.8, -9.9], "RPBE": [-32.0, -24.3, -19.0], "range": [13.6, 11.2, 9.6], "range_without_RPBE": [0.8, 0.7, 0.5]}}, "from_the_gas": {"about": "Of an ideal gas that is trapped at every collision, and then either leaves or takes this step, on 15 sites a nm². It assumes a free way to where the path begins, which may be a ready hole in the layer, so the real chance may be orders of magnitude lower.", "collisions_per_site_and_s_at_10_Pa": [6300.0, 5700.0, 5300.0], "log10_chance_per_collision_if_the_way_in_is_free": {"rev-vdW-DF2": [-29.0, -24.7, -21.7], "r²SCAN+rVV10": [-28.7, -24.5, -21.5], "optB88-vdW": [-27.9, -23.8, -20.9], "RPBE": [-49.5, -41.6, -36.1], "range": [21.6, 17.8, 15.2], "range_without_RPBE": [1.1, 0.9, 0.8]}}}, "in_rev-vdW-DF2": {"apart": {"Ni(CH2CHCH2)(Cp)*": "it lies clear of the slab", "H*": "H to 1 Ni and 1 Si"}, "along_the_path": {"before": {"eV_against_the_top_on_the_structures_mesh": -1.93, "parting_C5–H6_Å": 1.09, "bonded": "C to 1 Si; Ni to a spectator's Cl"}, "top": {"eV_against_the_top_on_the_structures_mesh": 0.0, "parting_C5–H6_Å": 1.88, "bonded": "C to 1 Si; H to 1 Ni"}, "after": {"eV_against_the_top_on_the_structures_mesh": -0.43, "parting_C5–H6_Å": 3.41, "bonded": "C to 1 Si; H to 1 Ni and 1 Si"}}, "at_the_top": {"bonds_to_the_slab_Å": {"C2–Si(s)": [1.94], "H6–Ni(s)": [1.62]}, "own_bonds_Å": {"Ni1–C5": 1.84, "C2–C5": 1.45, "Ni1–C7": 1.97, "C5–C7": 1.4, "Ni1–C10": 2.06, "Ni1–C12": 2.12, "C10–C12": 1.44, "Ni1–C14": 2.16, "C12–C14": 1.41, "Ni1–C16": 2.16, "C14–C16": 1.44, "Ni1–C18": 2.13, "C10–C18": 1.44, "C16–C18": 1.41}, "bader_charge_e": -0.31, "bader_charges_e": {"Ni1": 0.63, "C2": -0.58, "C5": -0.23, "C7": -0.12, "C10": -0.1, "C12": -0.1, "C14": -0.09, "C16": -0.1, "C18": -0.08}, "work_function_eV": {"the_layer_alone": 5.79, "with_it": 4.6}, "moment_of_the_cell_μB": 0.28, "wavenumbers_cm-1": "500i 34 48 60 91 110 126 140 214 253 275 294 340 373 477 535 558 568 624 666 732 755 776 782 809 814 832 878 886 891 897 905 984 1006 1026 1040 1042 1059 1111 1117 1247 1320 1330 1337 1377 1395 1432 1433 2931 2966 3019 3106 3132 3139 3148 3155 3162", "to_the_nearest_spectators_Å": ["H9–Cl(l) 2.35", "H4–Cl(l) 2.62", "H4–Cl(l) 2.65"]}}, "notes": ["Ni(CH2CHCH2)(Cp)* is bound differently on the clean face (Ni to 1 Si; C to 1 Si), so the two faces' values are of unlike states.", "The clean face's top is no saddle.", "The two faces' tops are bound in unlike ways, so their difference includes a change of path."], "doubts": ["The barrier to getting through the layer from the gas has no estimate here, and may be what limits this step."], "notes_on_the_results": {"doubts": ["The top, with the layer, moves an atom of the slab by about 1.14 Å, so it doesn't simply lie on the face as that was cut."]}, "run_times": ["a search for a fragment's layers with the learned potential PET-MAD (126 atoms): 3,204 s on 16 vCPUs (AMD EPYC).", "anneals by molecular dynamics, and relaxations with a learned potential, and not DFT (117 atoms): 28 s on one shared H100.", "relaxations with a learned potential, and not DFT (117 atoms): 1 s on one shared H100.", "rev-vdW-DF2 relaxation of a slab in our DFT code, 2 runs (117 atoms): 87 to 89 s each on 16 vCPUs (AMD EPYC).", "rev-vdW-DF2 single point on a slab in our DFT code, with a search for lower electronic states, 4 runs (117 to 136 atoms): 49 to 910 s each on 16 vCPUs (AMD EPYC, Intel Xeon).", "a search for a fragment's poses with the learned potential PET-MAD (127 atoms): 819 s on 16 vCPUs (AMD EPYC).", "a search for a step's saddles with the learned potential PET-MAD, 2 runs (127 to 136 atoms): 3,134 to 3,386 s each on 16 vCPUs (AMD EPYC).", "a search for a fragment's poses among spectators with the learned potential PET-MAD (136 atoms): 1,601 s on 16 vCPUs (AMD EPYC).", "rev-vdW-DF2 search for a saddle and its ends in our DFT code, with the learned potential PET-MAD choosing the steps (136 atoms): 2,038 s on 16 vCPUs (AMD EPYC).", "r²SCAN+rVV10 single point on a slab in our DFT code, with a search for lower electronic states (117 atoms): 202 s on 16 vCPUs (AMD EPYC).", "optB88-vdW single point on a slab in our DFT code, with a search for lower electronic states (117 atoms): 56 s on 16 vCPUs (Intel Xeon).", "RPBE single point on a slab in our DFT code, with a search for lower electronic states (117 atoms): 91 s on 16 vCPUs (Intel Xeon).", "r²SCAN+rVV10 single point on a slab in our DFT code, with a search for lower electronic states (136 atoms): 577 s on 32 vCPUs (Intel Xeon).", "optB88-vdW single point on a slab in our DFT code, with a search for lower electronic states (136 atoms): 790 s on 32 vCPUs (Intel Xeon).", "RPBE single point on a slab in our DFT code, with a search for lower electronic states (136 atoms): 989 s on 32 vCPUs (AMD EPYC).", "rev-vdW-DF2 force constants of an adsorbate by finite differences in our DFT code, 4 runs (136 atoms): 545 to 1,423 s each on 16 vCPUs (AMD EPYC, Intel Xeon)."]}